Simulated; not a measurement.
{"formula": "HgCr2S4", "space_group": "Fd-3m", "property": "a calculation that gave no result", "of": "the optical frequencies, with the atoms that move in each", "method": {"name": "lattice dynamics at Γ, starting from the crystal as relaxed in revTPSS", "program": "VASP 6.6.1", "in_general": "The harmonic frequencies at the zone centre of the primitive cell are calculated in the ground state's own method and magnetic order, for a metal or an insulator. They leave out the longitudinal shift, anharmonicity and the rest of the zone, so they can't show that a crystal is stable. Against 15 or more crystals' measurements, r²SCAN's and HSE06's highest frequency was typically 2 or 3% off, more if soft. Our DFT code gives the force constants, or VASP the forces on displaced atoms, from which our own scripts take them. The scripts impose the crystal's symmetry and the acoustic sum rule, and find the modes."}, "notes": ["Its times may leave out other runs that it had begun."], "structure": {"origin_choice": 2, "cell": {"a": 10.282}, "sites": [["Hg", "8a", 0.125, 0.125, 0.125], ["Cr", "16d", 0.5, 0.5, 0.5], ["S", "32e", 0.2663, 0.2663, 0.2663]], "relaxed_in": "revTPSS", "starting_structure": "a calculated one from the Materials Project"}, "notes_on_the_results": {"notes": ["It was stopped before it finished."]}, "run_times": {"this_calculation": ["VASP, revTPSS forces in one displaced cell for Γ phonons (14 atoms, 7×7×7 k-mesh, spin-polarised): 33 min on 16 vCPUs (AMD EPYC).", "VASP, revTPSS forces in one displaced cell for Γ phonons, unfinished (14 atoms, 7×7×7 k-mesh, spin-polarised): 4.0 h on 16 vCPUs (AMD EPYC).", "Together these used 73 vCPU-hours."]}}